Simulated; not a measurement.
{"formula": "FeRh3Ir", "space_group": "P2_1/m", "property": "magnetic ground state among collinear orders", "method": {"name": "r²SCAN", "program": "dft", "known_error": "On metals of V to Ni other than oxides and halides in our tests, it told rightly whether a magnet has a net moment or is an antiferromagnet in 82 of 96, made strong magnets' net moments 14% too large on average, and gave moments to 13 of 22 that have no magnetic order. Its competing phases and elements may have used any of our builds. Put on one zero, their energies agreed within 0.13 meV per atom in nine of ten, but about one magnetic run in fifty ended in another state."}, "notes": ["The moments are spins alone, and a site's is that within a sphere whose radius is about 0.4 of its atom's shortest bond.", "A label such as Rh1 counts that element's sites, in the structure's order.", "The values with spin–orbit coupling rest on a further run, with no atom moved and the spins started along c. All the others leave it out.", "r²SCAN puts the magnetic metals Cr, Fe and Co too low in energy beside many of their compounds, so one that has been made can seem unstable, most of all where that element is among its competing phases.", "Plain r²SCAN's moments in the antiferromagnetic metals that we tested were about right where the measured ones are large, but 1 to 2 μB too high where those are about 2 μB or less. Plain r²SCAN also gives moments, small or large, to many metals that have no magnetic order."], "caution": "Some of these results are doubtful; see the notes after them.", "values": {"magnetic_order": "antiferromagnetic", "kind_of_order_is_decided_in_this_method": true, "net_moment_μB_per_formula_unit": 0.0, "site_moments_μB": {"Fe": [3.3, -3.3], "Rh1": [0.21, -0.21], "Rh2": [0.23, -0.23]}, "with_spin_orbit": {"sizes_of_spin_moments_μB": {"Fe": 3.29, "Rh": {"from": 0.02, "to": 0.22}}}, "without_it_on_the_same_k_points": {"sizes_of_spin_moments_μB": {"Fe": 3.3, "Rh": {"from": 0.03, "to": 0.22}}}, "list_of_orders": [{"order": "the ground state's order (spins opposed in none of the Fe–Fe pairs at 3.81 Å, 2/3 at 4.63 Å, none at 4.66 Å and all at 5.98 Å)", "energy_meV_per_magnetic_atom": -53}, {"order": "spins opposed in none of the Fe–Fe pairs at 3.81 Å, 1/3 at 4.63 Å, all at 4.66 Å and half at 5.98 Å", "energy_meV_per_magnetic_atom": -40}, {"order": "spins opposed in none of the Fe–Fe pairs at 3.81 Å, 1/3 at 4.63 Å, all at 4.66 Å and all at 5.98 Å", "energy_meV_per_magnetic_atom": -37}, {"order": "spins opposed in none of the Fe–Fe pairs at 3.81 Å, 2/3 at 4.63 Å, none at 4.66 Å and half at 5.98 Å", "energy_meV_per_magnetic_atom": -36}, {"order": "spins opposed in all of the Fe–Fe pairs at 3.81 Å, half at 4.63 Å, half at 4.66 Å and half at 5.98 Å", "energy_meV_per_magnetic_atom": -21}, {"order": "parallel spins", "energy_meV_per_magnetic_atom": 0}]}, "structure": {"cell": {"a": 5.967, "b": 3.809, "c": 5.983, "beta": 89.95}, "sites": [["Fe", "2e", 0.2485, 0.25, 0.2505], ["Rh", "2e", 0.0482, 0.25, 0.6483], ["Rh", "2e", 0.4533, 0.25, 0.8533], ["Rh", "2e", 0.6458, 0.25, 0.4466], ["Ir", "2e", 0.8535, 0.25, 0.0512]], "relaxed_in": "r²SCAN", "starting_structure": "a calculated one from the Alexandria database"}, "ground_state": {"method": "r²SCAN", "program": "dft", "energy_above_hull_meV_per_atom": 32}, "notes_on_the_results": {"notes": ["By their coarse meshes of k-points, the list's energies can be several meV off.", "Spins are parallel out to 3.81 Å, and opposed in half of the Fe–Fe pairs at 4.62 Å and in half at 4.65 Å. The spins form alternating (101) layers, 4.2 Å apart.", "This is the lowest state found from 13 collinear starts. The list's distances and energies, per Fe, are from rougher runs with fewer k-points, on the structure relaxed from parallel spins. With the two compared states relaxed and with the full k-points, this state lies 50 meV per Fe below parallel spins. The list leaves out further states, from −31 up."]}}